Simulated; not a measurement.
{"formula": "Sc3NiAl2C", "space_group": "Fd-3m", "property": "relaxed structure and formation energy", "method": {"name": "r²SCAN", "program": "dft", "known_error": "On alloys and other crystals with few anions or none in our tests, it missed measured formation enthalpies by 0.05 eV per atom and volumes by 1.5% on average. Its competing phases and elements may have used any of our builds. Put on one zero, their energies agreed within 0.13 meV per atom in nine of ten, but about one magnetic run in fifty ended in another state."}, "notes": ["A learned potential took the relaxation's first steps, and DFT finished it. No distortion of lower symmetry was looked for, except any that an order of spins or orbitals brings, so the crystal may be unstable against one.", "The hull is built from a list of measured and predicted phases of these elements, in the same method. Most of those were relaxed by a learned potential and then loosely by DFT, which in a few left the potential's cell as it was.", "In our tests the cohesive energies of 22 transition metals missed by 0.4 eV per atom on average, and a compound carries its elements' errors in proportion.", "The states at the Fermi level are averaged over about 0.1 eV.", "Our list of phases has no other structure of this formula, so none was compared."], "caution": "Some of these results are doubtful; see the notes after them.", "structure": {"origin_choice": 2, "cell": {"a": 12.086}, "sites": [["Sc", "48f", 0.4269, 0.125, 0.125], ["Ni", "16c", 0, 0, 0], ["Al", "32e", 0.2028, 0.2028, 0.2028], ["C", "16d", 0.5, 0.5, 0.5]], "relaxed_in": "r²SCAN", "before_relaxation": {"source": "a guess, made by putting other elements into another crystal's structure, and relaxing or resizing it with learned potentials", "space_group": "Fd-3m", "origin_choice": 2, "cell": {"a": 12.115}, "sites": [["Sc", "48f", 0.4263, 0.125, 0.125], ["Ni", "16c", 0, 0, 0], ["Al", "32e", 0.2025, 0.2025, 0.2025], ["C", "16d", 0.5, 0.5, 0.5]]}}, "values": {"formation_energy_eV_per_atom": -0.69, "energy_above_hull_meV_per_atom": 0, "cohesive_energy_eV_per_atom": 5.19, "band_gap_eV": 0.0, "states_at_fermi_level_per_eV_per_atom": 0.36, "unenhanced_sommerfeld_coefficient_mJ_per_K2_per_mol_of_atoms": 0.86, "density_g_per_cm3": 3.91, "volume_Å3_per_atom": 15.76, "magnetic_order": "ferromagnetic", "kind_of_order_is_decided_in_this_method": false, "net_moment_μB_per_formula_unit": 0.21, "dimensions_of_bonding": 3, "is_polar": false, "nearest_neighbours_Å": {"Sc–C": 2.31, "Ni–Al": 2.58}, "neighbours": {"Sc": "2 C at 2.31 Å (135° apart), 4 Al (2 at 2.96 and 2 at 3.02 Å), 2 Ni at 3.02 Å and 8 Sc (4 at 3.15 and 4 at 3.39 Å)", "Ni": "6 Al at 2.58 Å and 6 Sc at 3.02 Å [icosahedron]", "Al": "3 Ni at 2.58 Å, 3 Al at 2.66 Å and 6 Sc (3 at 2.96 and 3 at 3.02 Å) [icosahedron]", "C": "6 Sc at 2.31 Å [CSc₆ octahedron, angles 86 to 94°]"}, "lowest_mixture_of_other_formulas": [{"formula": "Sc3AlC", "space_group": "Pm-3m", "share_of_atoms": 0.714, "formation_energy_eV_per_atom": -0.695, "structure_is_from": "the Materials Project"}, {"formula": "NiAl", "space_group": "Pm-3m", "share_of_atoms": 0.286, "formation_energy_eV_per_atom": -0.676, "structure_is_from": "the Materials Project"}], "energy_above_that_mixture_meV_per_atom": -1}, "notes_on_the_results": {"notes": ["The formation energy is relative to hcp Sc (ferromagnetic in r²SCAN, unlike the real metal; the moments lower that metal by about 40 meV per Sc atom), ferromagnetic fcc Ni, fcc Al and graphite.", "The relaxed crystal is itself among the listed phases, one built by analogy with a form of Ti₃NiAl₂C.", "The magnetic order is undecided, since the lowest states are too close to rank with confidence. DFT often gives a metal weak moments that the real one lacks, so this one's may not be real."]}, "run_times": {"relaxation_and_ground_state": ["The learned potential PET-OMat, first guess at the structure, which DFT may not use (28 atoms): 12 s on 4 vCPUs (AMD EPYC).", "r²SCAN single point, 3 runs (28 atoms): from 16 s (5×5×5 k-mesh, light settings) to 20 s (3×3×3 k-mesh, spin-polarised) on 4 vCPUs (AMD EPYC), summing to 53 s.", "r²SCAN single point, 12 runs: from 9 s to 47 s (both of those: 28 atoms, 5×5×5 k-mesh, spin-polarised, light settings) on 16 vCPUs (AMD EPYC), summing to 4.2 min.", "r²SCAN relaxation, 2 runs (28 atoms, 5×5×5 k-mesh): 11 s (5 steps) and 25 s (spin-polarised, 4 steps) on 16 vCPUs (AMD EPYC).", "r²SCAN single point with band energies (28 atoms, 6×6×6 k-mesh, bands at 29 k-points, spin-polarised): 30 s on 16 vCPUs (AMD EPYC).", "Together these used 89 vCPU-minutes."]}}